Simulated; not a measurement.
{"formula": "Co2Ni4Rh3", "space_group": "P-1", "property": "plasma frequency and Fermi velocity", "method": {"name": "r²SCAN", "program": "The DFT code and BoltzTraP2 26.3.1", "known_error": "In our tests on 28 metals, its plasma frequencies missed the measured ones by 13% in the median and were mostly too high, most of all in the magnets Fe and FeSn, at 1.7 and 2.6 times the measured."}, "notes": ["BoltzTraP2 interpolated the bands from 12940 irreducible k-points. The sums over the Fermi surface are at 300 K, without spin–orbit coupling. The plasma frequency is Drude's, unscreened. All electrons are taken to have one mean free path λ, which isn't calculated. Correlations that make electrons heavier are left out.", "These are the figures of the magnetic order that is given, and can change much with that order.", "The remaining notes are on the crystal's structure and ground state.", "r²SCAN puts the magnetic metals Cr, Fe and Co too low in energy beside many of their compounds, so one that has been made can seem unstable, most of all where that element is among its competing phases.", "r²SCAN can give a metal moments that are too large, or that the real one lacks, and can choose the wrong order."], "caution": "The crystal's structure or ground state is in some doubt; see the notes after the results.", "values": {"plasma_frequency_eV": 4.3, "rms_fermi_velocity_1e5_m_per_s": 3.08, "resistivity_times_mean_free_path_1e-16_ohm_m2": 11.6, "lowest_plasma_frequency_eV": 4.04, "highest_plasma_frequency_eV": 4.52, "resistivity_times_mean_free_path_along_best_axis_1e-16_ohm_m2": 10.8, "resistivity_times_mean_free_path_along_worst_axis_1e-16_ohm_m2": 12.6, "spin_polarisation_of_current_percent": 63}, "structure": {"cell": {"a": 4.448, "b": 6.652, "c": 7.883, "alpha": 72.7, "beta": 74.69, "gamma": 89.91}, "sites": [["Co", "2i", 0.1069, 0.3588, 0.1113], ["Co", "2i", 0.3362, 0.918, 0.6641], ["Ni", "2i", 0.0031, 0.5838, 0.3346], ["Ni", "2i", 0.2307, 0.978, 0.2194], ["Ni", "2i", 0.3293, 0.7502, 0.0034], ["Ni", "2i", 0.4398, 0.6914, 0.443], ["Rh", "2i", 0.1044, 0.1972, 0.4484], ["Rh", "2i", 0.2245, 0.1368, 0.8841], ["Rh", "2i", 0.4389, 0.5322, 0.7814]], "relaxed_in": "r²SCAN", "starting_structure": "a calculated one from the Alexandria database"}, "ground_state": {"method": "r²SCAN", "program": "dft", "energy_above_hull_meV_per_atom": 21, "magnetic_order": "ferromagnetic"}, "notes_on_the_results": {"notes": ["The plasma frequency is 4.52 eV at 21° from [101], 4.33 at 24° from [1−10] and 4.04 at 8° from [11−1], with a root mean square of 4.30.", "The resistivity times λ is 10.8 × 10⁻¹⁶ Ω m² at 19° from b, 11.5 at 22° from [1−11] and 12.6 at 12° from [10−1], with a harmonic mean of 11.6.", "The mean plasma frequency is 3.88 eV for the majority spin and 1.86 eV for the minority spin, which add in squares. In these sums the two spins have 0.15 and 0.74 states per eV and atom, with root-mean-square velocities of 6.73 and 1.46 × 10⁵ m/s. With one relaxation time, the current's spin polarisation is 63%, in favour of the majority spin.", "The remaining notes are on the crystal's structure and ground state.", "The ground state leaves out spin–orbit coupling, which is strong on Rh, and can change or remove the moments, and with them the order and any gap."]}, "run_times": {"this_property": ["r²SCAN single point with band energies, 96 runs (18 atoms, 432 k-points, spin-polarised): from 91 s to 4.7 min (both of those: bands at 223 k-points) on 16 vCPUs (Intel Xeon), summing to 4.2 h.", "BoltzTraP2, band interpolation and Boltzmann transport, 3 runs (18 atoms, 28 bands): from 14 s (200 irreducible k-points) to 20 s (1,497 irreducible k-points) on 4 vCPUs (AMD EPYC), summing to 52 s.", "BoltzTraP2, band interpolation and Boltzmann transport, 2 runs (18 atoms, 28 bands): 56 s (4,126 irreducible k-points) and 8.0 min (12,940 irreducible k-points) on 32 vCPUs (Intel Xeon).", "Together these used 72 vCPU-hours."]}}